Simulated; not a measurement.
{"formula": "NaTl3In2Cl6", "space_group": "C2/m", "property": "refractive index and optical absorption", "method": {"name": "r²SCAN+rVV10 by independent particles, moved to HSE06's gap, without excitons, local fields, phonons or spin–orbit coupling", "program": "dft", "known_error": "In our tests on 54 crystals with direct gaps over 1.2 eV, it missed the refractive index measured below the gap by 3% on average, while Abbe numbers were about a quarter too high, and absorption near the edge was often only half the measured."}, "notes": ["If p, d or f levels of Tl form a band edge, spin–orbit coupling mixes them, which can brighten a weak or forbidden transition, though not one that parity forbids, and can shrink the spread between polarisations.", "The onsets share the error of HSE06's gap. In our tests on 150 semiconductors to which it gave 1 to 4 eV, HSE06 missed the measured gap by 0.3 eV on average, and was up to about 1 eV too narrow in ionic ones.", "In our tests on five halides of Tl or Pb, HSE06's gap with the coupling was 0.4 to 1.0 eV narrower than the measured one.", "The remaining notes are on the crystal's structure and ground state.", "Without spin–orbit coupling, the gap in r²SCAN+rVV10 of a halide of Tl or Pb is typically about 10% too narrow.", "With spin–orbit coupling a gap in r²SCAN+rVV10 is usually too narrow, so it needn't be nearer the real one than the gap without."], "caution": "Some of these results are doubtful; see the notes after them.", "values": {"refractive_index_at_long_wavelengths": 2.21, "electronic_permittivity": 4.88, "refractive_index_at_589_nm": 2.42, "refractive_index_at_589_nm_by_polarisation": {"perpendicular to the bc plane": 2.32, "along c": 2.36, "along b": 2.57}, "birefringence_at_long_wavelengths": 0.095, "birefringence_at_589_nm": 0.245, "abbe_number": null, "onset_of_direct_absorption_at_1_per_μm_eV": 2.37, "onset_above_band_gap_eV": 0.04, "onset_of_direct_absorption_at_10_per_μm_eV": 2.89, "direct_absorption_at_589_nm_per_μm": 0, "efficiency_of_an_ideal_solar_cell_0.5_μm_thick_by_direct_absorption_percent": 14.6}, "structure": {"cell": {"a": 7.928, "b": 12, "c": 7.546, "beta": 105.09}, "sites": [["Na", "2a", 0, 0, 0], ["Tl", "2d", 0, 0.5, 0.5], ["Tl", "4h", 0, 0.1887, 0.5], ["In", "4g", 0, 0.3488, 0], ["Cl", "4i", 0.2001, 0, 0.7134], ["Cl", "8j", 0.2107, 0.1598, 0.2061]], "relaxed_in": "r²SCAN+rVV10", "starting_structure": "a calculated one from the Alexandria database"}, "ground_state": {"method": "r²SCAN+rVV10", "program": "dft", "energy_above_hull_meV_per_atom": 66, "magnetic_order": "none"}, "notes_on_the_results": {"notes": ["Every transition is moved up by 0.42 eV, which makes the least direct gap 2.35 eV, as in HSE06. The band gap in HSE06 is 2.32 eV, and without phonons nothing is absorbed between the two.", "The transition across r²SCAN+rVV10's least direct gap, at Γ, is forbidden or nearly so: its Kane energy 2|p|²/m is under 0.01 eV. The first transition at that point whose mean Kane energy is 1 eV or more lies 0.51 eV higher.", "Some polarisation reaches 1 per μm at 2.35 eV, and at 2.77 eV all of them do, a spread of 0.42 eV. The first polarisation lies along b and the last perpendicular to the bc plane, 90° apart.", "Up to 9 eV, the mean ε₂, smoothed by 0.1 eV, has peaks of 3.0 at 3.2 eV and 6.5 at 5.6 eV.", "The mean index rises by 0.2481 from 656 to 486 nm, for an Abbe number of 5.7, which doesn't count, since the crystal absorbs at or near those wavelengths.", "Sunlight (AM1.5G) offers 8.6 mA/cm² above the band gap of 2.32 eV, of which a film 500 nm thick on a mirror, with no reflection at its front, absorbs 7.8. With only the radiative loss of a perfect absorber with that gap, a film's efficiency would be 14.6%.", "Spin–orbit coupling, which is left out, narrows the least direct gap by 0.14 eV, and may move the onsets by as much."]}, "run_times": {"this_property": ["HSE06 single point with band energies (12 atoms, 24 k-points, bands at 2 k-points): 28 s on 16 vCPUs (Intel Xeon).", "r²SCAN+rVV10 single point with independent-particle optics (12 atoms, 60 k-points, 30-point k-mesh for the optics, 120 bands, k·p interpolation between the k-points): 2.3 min on 4 vCPUs (Intel Xeon).", "r²SCAN+rVV10 single point with independent-particle optics (12 atoms, 60 k-points, 1 k-point for the optics, 23 empty bands): 62 s on 4 vCPUs (Intel Xeon).", "Together these used 21 vCPU-minutes."]}}